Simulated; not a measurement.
{"formula": "ZrCo4Ga3", "space_group": "R-3m", "property": "relaxed structure and formation energy", "method": {"name": "r²SCAN", "program": "our DFT code", "known_error": "On magnetic metals in our tests, it missed measured formation enthalpies by 0.08 eV per atom and volumes by 2% on average. Its competing phases and elements may have used any of our builds. Put on one zero, their energies agreed within 0.13 meV per atom in nine of ten, but about one magnetic run in fifty ended in another state."}, "notes": ["A learned potential took the relaxation's first steps, and DFT finished it. No distortion of lower symmetry was looked for, except any that an order of spins or orbitals brings, so the crystal may be unstable against one.", "The hull is built from a list of measured and predicted phases of these elements, in the same method. Most of those were relaxed by a learned potential and then loosely by DFT, which in a few left the potential's cell as it was.", "In our tests the cohesive energies of 22 transition metals missed by 0.4 eV per atom on average, and a compound carries its elements' errors in proportion.", "The states at the Fermi level are averaged over about 0.1 eV.", "A label such as Co1 counts that element's sites, in the structure's order.", "The formation energy is relative to ω-Zr (lower in r²SCAN than its usual form), ferromagnetic fcc Co (lower in r²SCAN than its usual form) and α-Ga.", "Our list of phases has no other structure of this formula, so none was compared.", "r²SCAN puts the magnetic metals Cr, Fe and Co too low in energy beside many of their compounds, so one that has been made can seem unstable, most of all where that element is among its competing phases. In our tests, the formation energies of CoSb, Co₂P, Zr₂Co, HfCo₂, FeGe, FeSi and Cr₃Si lay about 0.1 to 0.2 eV per atom above measured ones, but those of Pt's alloys with Cr or Fe (CrPt₃, FePt, FePt₃ and Fe₃Pt) lay about as far below.", "r²SCAN can give a metal moments that are too large, or that the real one lacks, and can choose the wrong order."], "caution": "Some of these results are doubtful; see the notes after them.", "structure": {"cell": {"a": 4.169, "c": 20.473}, "sites": [["Zr", "3a", 0, 0, 0], ["Co", "6c", 0, 0, 0.1279], ["Co", "6c", 0, 0, 0.3804], ["Ga", "3b", 0, 0, 0.5], ["Ga", "6c", 0, 0, 0.2497]], "relaxed_in": "r²SCAN", "before_relaxation": {"source": "a calculated one from the Alexandria database", "space_group": "R-3m", "cell": {"a": 4.191, "c": 20.524}, "sites": [["Zr", "3a", 0, 0, 0], ["Co", "6c", 0, 0, 0.1283], ["Co", "6c", 0, 0, 0.3813], ["Ga", "3b", 0, 0, 0.5], ["Ga", "6c", 0, 0, 0.2505]]}}, "values": {"formation_energy_eV_per_atom": -0.268, "energy_above_hull_meV_per_atom": 48, "cohesive_energy_eV_per_atom": 4.41, "band_gap_eV": 0.0, "states_at_fermi_level_per_eV_per_atom": 0.27, "unenhanced_sommerfeld_coefficient_mJ_per_K2_per_mol_of_atoms": 0.65, "density_g_per_cm3": 8.67, "volume_Å3_per_atom": 12.84, "magnetic_order": "antiferromagnetic", "kind_of_order_is_decided_in_this_method": true, "net_moment_μB_per_formula_unit": 0.0, "dimensions_of_bonding": 3, "is_polar": false, "nearest_neighbours_Å": {"Co–Ga": 2.45, "Zr–Co": 2.59}, "neighbours": {"Zr": "8 Co (6 at 2.59 and 2 at 2.62 Å) and 6 Ga at 2.95 Å", "Co1": "7 Ga (1 at 2.49, 3 at 2.53 and 3 at 2.57 Å), 1 Zr at 2.62 Å and 6 Co (3 at 2.88 and 3 at 2.92 Å)", "Co2": "5 Ga (1 at 2.45, 3 at 2.52 and 1 at 2.68 Å), 3 Zr at 2.59 Å and 3 Co at 2.92 Å", "Ga1": "8 Co (2 at 2.45 and 6 at 2.53 Å) and 6 Ga at 2.95 Å", "Ga2": "8 Co at 2.49 to 2.68 Å, 3 Ga at 2.95 Å and 3 Zr at 2.95 Å"}, "lowest_mixture_of_other_formulas": [{"formula": "ZrCo6Ga6", "space_group": "Immm", "share_of_atoms": 0.65, "formation_energy_eV_per_atom": -0.286, "structure_is_from": "Alexandria"}, {"formula": "Co2ZrGa", "space_group": "Fm-3m", "share_of_atoms": 0.3, "formation_energy_eV_per_atom": -0.434, "structure_is_from": "the Materials Project"}, {"formula": "Co", "share_of_atoms": 0.05}], "energy_above_that_mixture_meV_per_atom": 48}, "repeats": [{"of": "relaxation and ground state", "report": ["VASP relaxed ZrCo₄Ga₃ again in r²SCAN, from our DFT code's structure but with its own starting spins, with VASP's own PAW files and energies of the elements. Our DFT code's values are in brackets.", "It has space group R-3m, with a = 4.171 Å (4.169 Å), c = 20.469 Å (20.473 Å), and no atom shifted by more than 0.002 Å within the cell.", "Formation energy: −0.264 eV per atom (−0.268).", "Volume: 12.85 Å³ per atom (12.84).", "Gap: 0.00 eV (0.00).", "Net moment: 0.00 μB per formula unit (0.00).", "Largest site moment: 1.07 μB (1.06).", "Magnetism: antiferromagnetic, with no net moment. Spins are opposed in 1/3 of the Co1–Co1 pairs at 2.88 Å and in 1/3 of the Co1–Co2 pairs at 2.92 Å. The moments within atomic spheres, whose radii are about 0.4 of each atom's shortest bond and so grow with it, are Co1 ±0.97, Co2 ±1.07 μB.", "This is the lowest state found from 19 collinear starts. On the structure relaxed from parallel spins, rougher runs with fewer k-points give the states these energies in meV per Co, by the share of pairs that are opposed: this order (1/3 of Co1–Co1 at 2.87 Å, 1/3 of Co1–Co2 at 2.92 Å and 1/3 of Co2–Co2 at 3.06 Å), −27; 2/3 of Co1–Co1 at 2.87 Å, 1/3 of Co1–Co2 at 2.92 Å and 1/3 of Co2–Co2 at 3.06 Å, −3.7; parallel (0.8 μB on Co), 0; all of Co1–Co1 at 2.87 Å, none of Co1–Co2 at 2.92 Å and none of Co2–Co2 at 3.06 Å, +3.1. With each relaxed and with the full k-points, this state lies 39 meV per Co below parallel spins. The list leaves out further states, from +13.6 up.", "This order strains the crystal by up to 2.5% and shifts atoms by up to 0.03 Å, which is averaged out in the structure above."], "run_times": {"this_calculation": ["The learned potential PET-OMat, finite-difference Hessian to precondition DFT's relaxation, 3 runs: from 9 s to 12 s (both of those: 16 atoms) on 4 vCPUs (AMD EPYC), summing to 33 s."]}}], "notes_on_the_results": {"notes": ["The relaxed crystal is itself among the listed phases, one from Alexandria.", "In its magnetic order, a distortion strains the crystal by up to 2.5% and shifts atoms by up to 0.03 Å, which is averaged out in the structure that is given.", "Its electrons could fill whole bands, but these overlap the next by at least 1.26 eV."]}, "run_times": {"relaxation_and_ground_state": ["The learned potential PET-OMat, first guess at the structure, which DFT may not use (8 atoms): 7 s on 4 vCPUs (Intel Xeon).", "Our DFT code, r²SCAN single point, 9 runs (8 atoms): from 8 s (108 k-points, spin-polarised) to 28 s (500 k-points, spin-polarised, light settings) on 4 vCPUs (AMD EPYC), summing to 2.7 min.", "Our DFT code, r²SCAN single point, 14 runs (16 atoms, spin-polarised): from 8 s (256 k-points, light settings) to 50 s (250 k-points, light settings) on 16 vCPUs (AMD EPYC), summing to 5.0 min.", "Our DFT code, r²SCAN relaxation, 2 runs (spin-polarised, 6 steps): 11 s (8 atoms, 392 k-points) and 47 s (16 atoms, 200 k-points) on 16 vCPUs (AMD EPYC).", "Our DFT code, r²SCAN single point (8 atoms, 500 k-points, spin-polarised, light settings): 6.0 min on 4 vCPUs (AMD EPYC).", "Our DFT code, r²SCAN single point with band energies (16 atoms, 420 k-points, bands at 299 k-points, spin-polarised): 61 s on 16 vCPUs (AMD EPYC).", "Together these used 2.5 vCPU-hours."]}}